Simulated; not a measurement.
{"material": "amorphous Ta₇₇Si₂₃ oxide", "nominal_atomic_percent": {"O": 70.46, "Si": 6.79, "Ta": 22.75}, "how_its_cells_were_made": "The learned potential PET-MAD-S 1.6 cooled 6 melts of about 99 atoms (starting temperature 4200 to 4400 K) at 92 to 98 K/ps, with its pressure corrected to DFT's, to 45% of their starting temperature, and then to 300 K in a few ps. VASP, in r²SCAN+rVV10 without spin, then relaxed each glass's atoms and volume at 0 K. Springs kept the hot anions from pairing. So fast a quench leaves more disorder than a real glass has, and the composition may really crystallise or unmix.", "cell": "Number 2 of 6. One cell's values scatter about the glass's.", "atoms_in_the_cell": {"O": 69, "Si": 7, "Ta": 22}, "structure": {"method": "A learned potential's quench, last relaxed in r²SCAN+rVV10 by our DFT code.", "cubic_cell_side_angstrom": 11.114, "positions_angstrom": {"O": [[9.16, 0.76, 5.65], [0.93, 1.71, 7.78], [8.36, 8.69, 2.4], [9.47, 8.9, 8.71], [3.18, 8.79, 9.25], [7.51, 9.91, 11.08], [9.47, 2.06, 7.74], [5.45, 9.48, 6.22], [7.44, 4.28, 8.18], [5.7, 7.72, 2.93], [1.88, 4.13, 9.39], [1.44, 5.31, 5.29], [10.7, 3.39, 6.08], [2.07, 8.47, 4.02], [7.41, 7.01, 8.56], [7.88, 5.83, 2.85], [3.6, 4.13, 1.0], [10.04, 5.53, 0.51], [0.84, 10.09, 9.37], [7.07, 10.74, 4.42], [5.43, 1.65, 4.05], [3.32, 6.01, 2.81], [4.45, 2.61, 8.89], [7.39, 4.31, 0.52], [9.23, 5.37, 6.34], [0.68, 10.89, 5.96], [5.73, 4.19, 2.47], [11.04, 8.49, 2.54], [1.5, 4.18, 2.78], [2.84, 8.97, 6.7], [0.36, 3.4, 0.15], [4.92, 4.94, 7.16], [0.98, 8.48, 0.31], [10.23, 4.52, 9.02], [1.67, 5.77, 0.66], [4.7, 10.95, 10.24], [6.78, 7.5, 0.13], [3.97, 6.78, 5.24], [1.29, 1.68, 1.79], [2.33, 10.55, 0.7], [10.18, 0.64, 2.67], [0.43, 6.78, 9.37], [5.67, 10.25, 1.61], [7.87, 0.99, 1.25], [3.2, 0.49, 8.38], [4.05, 4.15, 4.8], [3.34, 0.44, 5.49], [1.86, 1.46, 10.28], [5.35, 5.06, 10.07], [8.18, 9.41, 6.32], [5.46, 2.11, 0.56], [6.79, 1.06, 9.59], [4.19, 9.71, 4.1], [10.39, 1.1, 0.18], [1.47, 10.76, 3.35], [9.38, 2.95, 1.91], [9.45, 7.32, 4.37], [2.67, 3.53, 6.93], [7.17, 4.17, 4.95], [6.79, 9.5, 8.65], [9.67, 9.85, 4.27], [2.69, 6.52, 7.63], [5.65, 0.83, 6.77], [0.56, 1.99, 4.37], [7.01, 6.9, 5.79], [9.49, 8.13, 11.03], [3.27, 8.3, 1.78], [9.98, 4.76, 3.69], [5.03, 7.47, 7.91]], "Si": [[2.52, 5.03, 1.82], [8.49, 10.49, 5.15], [9.69, 8.55, 3.35], [0.74, 1.87, 0.27], [9.4, 1.39, 1.45], [0.6, 0.99, 3.06], [3.44, 7.96, 7.86]], "Ta": [[9.26, 3.93, 7.63], [0.52, 5.09, 10.4], [7.96, 8.48, 9.84], [10.79, 1.45, 6.39], [3.18, 5.29, 6.23], [5.19, 0.92, 8.59], [2.46, 2.56, 8.51], [2.58, 10.51, 9.93], [6.06, 5.57, 8.45], [5.62, 3.49, 4.17], [5.23, 11.06, 5.03], [5.46, 3.93, 0.58], [8.27, 5.91, 4.82], [0.43, 4.07, 4.34], [2.24, 10.07, 5.26], [6.7, 8.63, 1.62], [6.72, 8.46, 7.03], [1.66, 9.18, 1.92], [3.87, 7.68, 3.58], [6.35, 0.35, 0.26], [10.97, 8.46, 9.89], [8.84, 4.74, 1.65]]}}, "density": {"method": "The volume that VASP's r²SCAN+rVV10 gave after the learned potential's quench.", "known_error": "It was 4% from the measured density (root mean square) in 45 oxide glasses and dense films.", "g_per_cm3": 6.39}, "thermal_conductivity": {"method": "Calculated by the harmonic theory of Allen and Feldman, in r²SCAN+rVV10 without spin, by our plane-wave PAW DFT code. That relaxed the cell's atoms again at its volume, to 0.003 eV/Å, and found its force constants by perturbation theory, at 500 eV and Γ. They were interpolated to 4×4×4 wavevectors, with the long-ranged forces of the Born charges. A mode's diffusivity sums its couplings to the others by the heat flux, and we gave that sum's delta function a Gaussian's standard deviation of 1.2 meV, which is four spacings of the lower half of the modes. The modes have Bose–Einstein statistics, and the structure is frozen at every temperature. Anharmonicity, the long free paths of sound waves, any electrons' heat and a film's interfaces are left out.", "known_error": "It usually reads low, and it failed its check on films. For about 55 bulk oxide glasses at room temperature, it gave a median 0.8 of the measured value, and 0.65 to 1.1 for eight in ten. About a quarter of those were measured as diffusivities, which we multiplied by our own heat capacities. For 19 oxide and nitride films the median was 0.8 too, but that range was 0.5 to 1.6, and it predicted the changes between one laboratory's films no better than assuming none. In–Zn and In–Ga–Zn oxides read 0.45 to 0.75, and no oxide of Hf or Zr could be checked. Other temperatures are nearly unchecked, and the cold values can be much lower still, as Si₃N₄'s was at 100 K.", "at_300_k_w_per_m_k": 0.601, "along_x_y_and_z_at_300_k_w_per_m_k": [0.569, 0.602, 0.633], "by_temperature_w_per_m_k": {"100 K": 0.312, "150 K": 0.418, "200 K": 0.496, "250 K": 0.555, "300 K": 0.601, "400 K": 0.665, "500 K": 0.704, "600 K": 0.729}}, "dielectric_response": {"method": "Perturbation theory in r²SCAN+rVV10 by our DFT code, on a shifted 2×2×2 mesh, with the ions' part from the harmonic modes at Γ. One soft mode can dominate that part in a cell.", "known_error": "These weren't themselves checked against measurements. In 356 oxide cells both constants were a median 2% above those of a method in VASP, whose static constant erred by about 25% against measured oxides. That one was 1.6 to 1.8 times too high for five of nine films with much La or Zr, and only 0.4 to 0.6 of the four highest measured constants, those of Nb₂O₅, SrTa₂O₆, LaLuO₃ and a bismuth borate.", "electronic_dielectric_constant": 3.76, "static_dielectric_constant": 13.2, "mean_born_charges_e": {"O": -2.3, "Si": 3.92, "Ta": 5.96}}, "run_times": ["r²SCAN+rVV10 relaxation, perturbation theory with a field and Allen–Feldman sums in our DFT code (98 atoms): 515 s on 16 vCPUs (AMD EPYC)."]}